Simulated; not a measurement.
{"formula": "TaZn2In", "space_group": "P4/mmm", "property": "relaxed structure and formation energy", "method": {"name": "r²SCAN", "program": "dft", "known_error": "On alloys and other crystals with few anions or none in our tests, it missed measured formation enthalpies by 0.05 eV per atom and volumes by 1.5% on average. Its competing phases and elements may have used any of our builds. Put on one zero, their energies agreed within 0.13 meV per atom in nine of ten, but about one magnetic run in fifty ended in another state."}, "notes": ["A learned potential took the relaxation's first steps, and DFT finished it. No distortion of lower symmetry was looked for, except any that an order of spins or orbitals brings, so the crystal may be unstable against one.", "The values with spin–orbit coupling rest on a further run, with no atom moved. All the others leave it out.", "The hull is built from a list of measured and predicted phases of these elements, in the same method. Most of those were relaxed by a learned potential and then loosely by DFT, which in a few left the potential's cell as it was.", "In our tests the cohesive energies of 22 transition metals missed by 0.4 eV per atom on average, and a compound carries its elements' errors in proportion.", "The states at the Fermi level are averaged over about 0.1 eV.", "The formation energy is relative to bcc Ta, hcp Zn and tetragonal In.", "Our list of phases has no other structure of this formula, so none was compared."], "values": {"formation_energy_eV_per_atom": 0.0, "energy_above_hull_meV_per_atom": 120, "cohesive_energy_eV_per_atom": 3.32, "band_gap_eV": 0.0, "states_at_fermi_level_per_eV_per_atom": 0.21, "unenhanced_sommerfeld_coefficient_mJ_per_K2_per_mol_of_atoms": 0.5, "density_g_per_cm3": 10.71, "volume_Å3_per_atom": 16.53, "magnetic_order": "none", "formation_energy_with_spin_orbit_eV_per_atom": 0.0, "band_gap_with_spin_orbit_eV": 0.0, "states_at_fermi_level_with_spin_orbit_per_eV_per_atom": 0.22, "dimensions_of_bonding": 3, "is_polar": false, "nearest_neighbours_Å": {"Ta–Zn": 2.85, "Zn–In": 2.85}, "neighbours": {"Ta": "8 Zn at 2.85 Å and 4 In at 2.88 Å [cuboctahedron]", "Zn": "4 Ta at 2.85 Å, 4 In at 2.85 Å and 4 Zn at 2.88 Å [cuboctahedron]", "In": "8 Zn at 2.85 Å and 4 Ta at 2.88 Å [cuboctahedron]"}, "shortest_distances_of_other_pairs_Å": {"Ta–Ta": 3.98, "In–In": 3.98}, "lowest_mixture_of_other_formulas": [{"formula": "TaZn2", "space_group": "P6_3/mmc", "share_of_atoms": 0.75, "formation_energy_eV_per_atom": -0.16, "structure_is_from": "the Materials Project"}, {"formula": "In", "share_of_atoms": 0.25}], "energy_above_that_mixture_meV_per_atom": 120}, "structure": {"cell": {"a": 4.074, "c": 3.983}, "sites": [["Ta", "1a", 0, 0, 0], ["Zn", "2e", 0, 0.5, 0.5], ["In", "1c", 0.5, 0.5, 0]], "relaxed_in": "r²SCAN", "before_relaxation": {"source": "a calculated one from the Alexandria database", "space_group": "P4/mmm", "cell": {"a": 4.118, "c": 4.011}, "sites": [["Ta", "1a", 0, 0, 0], ["Zn", "2e", 0, 0.5, 0.5], ["In", "1c", 0.5, 0.5, 0]]}}, "notes_on_the_results": {"notes": ["No lower state came from starting with parallel spins."]}, "run_times": {"relaxation_and_ground_state": ["The learned potential PET-MAD, first guess at the structure, which DFT may not use (4 atoms): 13 s on 4 vCPUs (Intel Xeon).", "r²SCAN single point, 4 runs (4 atoms): from 6 s (432 k-points, light settings) to 8 s (128 k-points, spin-polarised) on 4 vCPUs (Intel Xeon), summing to 28 s.", "r²SCAN relaxation (4 atoms, 588 k-points, 5 steps): 12 s on 4 vCPUs (Intel Xeon).", "r²SCAN relaxation (4 atoms, 3,168 k-points, 5 steps): 6 s on 16 vCPUs (AMD EPYC).", "r²SCAN single point with band energies (4 atoms, 640 k-points, bands at 307 k-points): 11 s on 4 vCPUs (Intel Xeon).", "r²SCAN single point with density of states (4 atoms, 2,000 k-points): 14 s on 4 vCPUs (Intel Xeon).", "r²SCAN+SOC single point with density of states (4 atoms, 2,000 k-points): 20 s on 16 vCPUs (Intel Xeon).", "Together these used 12 vCPU-minutes."]}}